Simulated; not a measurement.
{"formula": "InF3", "space_group": "R-3c", "property": "the formation energy and the cohesive energy", "method": {"name": "the RPA on formation and cohesion, starting from the crystal as relaxed in r²SCAN", "program": "VASP 6.6.1", "as_run": ["VASP calculated the energy by the RPA, with exact exchange, on r²SCAN's orbitals, for the structure that r²SCAN relaxed, and moved no atom."], "by_quantity": ["formation energy: RPA; from fcc In", "cohesive energy: RPA"], "in_general": "Exact exchange plus correlation in the random-phase approximation (RPA), on r²SCAN's orbitals, for the relaxed crystal, its elements and most free atoms, without vibrations. It takes metals and magnets. In our tests it missed 41 measured formation enthalpies by 0.05 eV per atom on average, and r²SCAN by 0.07. Twelve light insulators' cohesive energies were 0.1 to 0.4 eV per atom below the measurements in Goldzak et al. (2022). VASP gives the exchange and correlation energies. In a second check, our DFT code repeats them for the crystal and most elements, but no free atom. Our own scripts combine and extrapolate runs with several cutoffs, k-meshes, boxes and frozen cores.", "caveats": ["In our tests the RPA bound most nonmagnetic oxides and fluorides too weakly, usually by under 0.1 eV per atom, and at worst by about 0.2.", "The error is judged from the changes with the k-mesh and from tests against a second program. The cohesive energy's error also has an allowance for the free atoms, which is largest, and partly a guess, for an open d shell. Both errors leave out the RPA's own error.", "The RPA's orbitals, r²SCAN's and not PBEsol's, were chosen here partly because they matched measured energies and volumes slightly better, in tests that may have included this crystal."]}, "notes": ["VASP calculated the energy by the RPA, with exact exchange, on r²SCAN's orbitals, for the structure that r²SCAN relaxed, and moved no atom.", "The error is judged from the changes with the k-mesh and from tests against a second program. The cohesive energy's error also has an allowance for the free atoms, which is largest, and partly a guess, for an open d shell. Both errors leave out the RPA's own error. Between two forms of one formula the elements cancel, which usually leaves an error of 0.01 to 0.025 eV per atom. The calculations went as far as 27 k-points for InF₃."], "values": {"formation_energy_by_the_RPA_in_eV_per_atom": "-2.69 (from fcc In)", "cohesive_energy_by_the_RPA_in_eV_per_atom": 3.85}, "structure": {"cell": {"a": 5.296, "c": 14.602}, "sites": [["In", "6b", 0, 0, 0], ["F", "18e", 0.3671, 0, 0.25]], "relaxed_in": "r²SCAN", "starting_structure": "a measured one from the Crystallography Open Database"}, "notes_on_the_results": {"notes": ["Formation energy by the RPA: −2.69 ± 0.03 eV per atom, from fcc In (space group Fm-3m) and F₂ molecules, whose energies were found beforehand. Solid In is as r²SCAN+rVV10 relaxed it.", "r²SCAN itself gives a formation energy of −2.804 eV per atom, from tetragonal In (space group I4/mmm). In our tests the RPA bound most nonmagnetic oxides and fluorides too weakly, usually by under 0.1 eV per atom, and at worst by about 0.2.", "Cohesive energy by the RPA: 3.85 ± 0.05 eV per atom, from free atoms, without zero-point motion. For comparison, it gives 2.47 for fcc In and 0.72 for F₂ molecules, in eV per atom.", "r²SCAN itself gives a cohesive energy of 4.06 eV per atom. On the same structure as the RPA, exact exchange alone gives 2.7 eV per atom. All of these leave out spin–orbit coupling, which lowers a free atom of In, whose shell is open. That alone would make a measured cohesive energy lower, by up to about 0.05 eV per atom."], "on_the_method": {"uncertainty_of_the_calculation": {"formation energy": "0.03 eV per atom", "cohesive energy": "0.05 eV per atom"}}}, "run_times": {"this_calculation": ["Choice of k-meshes: 2 s on 4 vCPUs (AMD EPYC).", "VASP, r²SCAN ground state, 4 runs (8 atoms): from 16 s (2×2×2 k-mesh) to 56 s (6×6×6 k-mesh) on 16 vCPUs, summing to 2.1 min.", "VASP, RPA@r²SCAN total energy with its ground state (8 atoms, 2×2×2 k-mesh, 540 eV cutoff, all bands, 360 eV response cutoff): 14 min on 32 vCPUs (Intel Xeon).", "VASP, EXX@r²SCAN energy with its ground state, 2 runs (8 atoms, 2×2×2 k-mesh): 22 to 24 s each on 16 vCPUs.", "VASP, RPA@r²SCAN total energy at reduced cutoffs with its ground state, 3 runs (8 atoms, 400 eV cutoff, bands to 220 eV, 150 eV response cutoff): from 99 s (2×2×2 k-mesh) to 3.9 min (3×3×3 k-mesh) on 16 vCPUs, summing to 7.9 min.", "Together these used 10 vCPU-hours."]}}